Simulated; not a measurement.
{"formula": "Cs2Ba2(CO3)3", "space_group": "I2_13", "property": "elastic stiffness", "method": {"name": "r²SCAN, from the stresses under strains of about 1% with the atoms relaxed, at 0 K", "program": "dft", "known_error": "In our tests of r²SCAN on semiconductors and insulators without moments, the bulk modulus was typically 6% from the measured one (167 crystals), and the shear modulus 4%, mostly too high (57)."}, "notes": ["The constants are the independent ones, in Voigt's notation.", "The first three moduli are a polycrystal's, as Hill's means of Reuss's and Voigt's bounds, and they give the sound speeds and the Debye temperature. The hydrostatic bulk modulus is a single crystal's, in the limit of zero pressure. The minimum conductivity is Cahill's estimate of what vibrations alone would carry in the same solid fully disordered, at high temperature, and isn't the crystal's.", "An elastically stable crystal can still have unstable vibrations.", "The remaining notes are on the crystal's structure and ground state.", "The gap in r²SCAN is typically 20 to 30% too narrow, by our tests."], "values": {"bulk_modulus_GPa": 40.9, "shear_modulus_GPa": 15.3, "young_modulus_GPa": 40.8, "poisson_ratio": 0.33, "elastically_stable": true, "elastic_constants_GPa": {"C11": 72.2, "C12": 25.2, "C44": 11.4}, "density_g_per_cm3": 4.3, "hydrostatic_bulk_modulus_GPa": 40.9, "bulk_modulus_bounds_GPa": [40.9, 40.9], "shear_modulus_bounds_GPa": [14.3, 16.2], "universal_anisotropy_index": 0.67, "bulk_over_shear_modulus": 2.68, "young_moduli_along_x_y_z_GPa": [59.2, 59.2, 59.2], "linear_compressibilities_along_x_y_z_per_TPa": [8.16, 8.16, 8.16], "longitudinal_sound_speed_km_per_s": 3.78, "transverse_sound_speed_km_per_s": 1.89, "mean_sound_speed_km_per_s": 2.12, "debye_temperature_K": 243, "minimum_lattice_thermal_conductivity_W_per_m_K": 0.63}, "structure": {"cell": {"a": 10.364}, "sites": [["Cs", "8a", 0.0594, 0.0594, 0.0594], ["Ba", "8a", 0.2902, 0.2902, 0.2902], ["C", "12b", 0.4103, 0, 0.25], ["O", "12b", 0.2851, 0, 0.25], ["O", "24c", 0.0283, 0.1065, 0.7672]], "relaxed_in": "r²SCAN", "starting_structure": "a calculated one from the Materials Project"}, "ground_state": {"method": "r²SCAN", "program": "dft", "energy_above_hull_meV_per_atom": 0, "magnetic_order": "none"}, "run_times": {"this_property": ["r²SCAN relaxation in a fixed cell for the elastic constants, 3 runs (32 atoms, 32 k-points): from 18 s (4 steps) to 48 s (5 steps) on 16 vCPUs (AMD EPYC), summing to 1.7 min."]}}